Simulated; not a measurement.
{"formula": "La2CuSe", "space_group": "Cmcm", "property": "relaxed structure and formation energy", "method": {"name": "r²SCAN+rVV10", "program": "dft"}, "notes": ["A learned potential took the relaxation's first steps, and DFT finished it. No distortion of lower symmetry was looked for, except any that an order of spins or orbitals brings, so the crystal may be unstable against one.", "The hull is built from a list of measured and predicted phases of these elements, in the same method. Most of those were relaxed by a learned potential and then loosely by DFT, which in a few left the potential's cell as it was.", "In our tests the cohesive energies of 22 transition metals missed by 0.4 eV per atom on average, and a compound carries its elements' errors in proportion.", "The states at the Fermi level are averaged over about 0.1 eV.", "A label such as La1 counts that element's sites, in the structure's order.", "The formation energy is relative to double hcp La, fcc Cu and trigonal Se.", "Our list of phases has no other structure of this formula, so none was compared."], "values": {"formation_energy_eV_per_atom": -1.146, "energy_above_hull_meV_per_atom": 64, "cohesive_energy_eV_per_atom": 4.97, "band_gap_eV": 0.0, "states_at_fermi_level_per_eV_per_atom": 0.86, "unenhanced_sommerfeld_coefficient_mJ_per_K2_per_mol_of_atoms": 2.02, "density_g_per_cm3": 6.46, "volume_Å3_per_atom": 27.0, "magnetic_order": "none", "dimensions_of_bonding": 3, "is_polar": false, "nearest_neighbours_Å": {"Cu–Cu": 2.71, "La–Se": 3.01}, "neighbours": {"La1": "1 Se at 3.04 Å, 6 Cu (2 at 3.09 and 4 at 3.10 Å) and 2 La at 3.75 Å", "La2": "5 Se (4 at 3.01 and 1 at 3.02 Å) and 1 Cu at 3.59 Å [LaSe₅ square pyramid]", "Cu": "2 Cu at 2.71 Å (108° apart) and 7 La (2 at 3.09, 4 at 3.10 and 1 at 3.59 Å)", "Se": "6 La (4 at 3.01, 1 at 3.02 and 1 at 3.04 Å) [SeLa₆ octahedron, angles 86 to 94°]"}, "lowest_mixture_of_other_formulas": [{"formula": "LaCu", "space_group": "Pnma", "share_of_atoms": 0.5, "formation_energy_eV_per_atom": -0.147, "structure_is_from": "the Materials Project"}, {"formula": "LaSe", "space_group": "Fm-3m", "share_of_atoms": 0.5, "formation_energy_eV_per_atom": -2.274, "structure_is_from": "the Materials Project"}], "energy_above_that_mixture_meV_per_atom": 64}, "structure": {"cell": {"a": 4.102, "b": 23.912, "c": 4.403}, "sites": [["La", "4c", 0, 0.0636, 0.25], ["La", "4c", 0, 0.3167, 0.25], ["Cu", "4c", 0, 0.4668, 0.25], ["Se", "4c", 0, 0.1906, 0.25]], "relaxed_in": "r²SCAN+rVV10", "before_relaxation": {"source": "a calculated one from the Alexandria database", "space_group": "Cmcm", "cell": {"a": 4.134, "b": 24.093, "c": 4.417}, "sites": [["La", "4c", 0, 0.0642, 0.25], ["La", "4c", 0, 0.3156, 0.25], ["Cu", "4c", 0, 0.4669, 0.25], ["Se", "4c", 0, 0.1904, 0.25]]}}, "notes_on_the_results": {"notes": ["Through its 1 Se, La1 shares corners with 5 La (La–Se–La 87 to 180°). Through its 5 Se, La2 shares edges with 8 La, and corners with 9 La (La–Se–La 87 to 180°). That count leaves out Cu.", "No lower state came from starting with parallel or opposed spins. The relaxation ended with a net 0.21 μB in its cell of 8 atoms, which counts as only a trace, so the final run had no spin."], "on_the_method": {"known_error": "On compounds with a large volume per atom in our tests, it missed measured formation enthalpies by 0.06 eV per atom and volumes by 1.7% on average. Its competing phases and elements may have used any of our builds. Put on one zero, their energies agreed within 0.13 meV per atom in nine of ten, but about one magnetic run in fifty ended in another state."}}, "run_times": {"relaxation_and_ground_state": ["The learned potential PET-MAD, first guess at the structure, which DFT may not use (8 atoms): 15 s on 4 vCPUs (AMD EPYC).", "r²SCAN+rVV10 single point, 7 runs (8 atoms): from 13 s (160 k-points, light settings) to 69 s (160 k-points, spin-polarised, light settings) on 4 vCPUs (Intel Xeon), summing to 4.8 min.", "r²SCAN+rVV10 single point, 5 runs: from 11 s (8 atoms, 480 k-points) to 42 s (16 atoms, 144 k-points, spin-polarised, light settings) on 16 vCPUs (AMD EPYC), summing to 2.5 min.", "r²SCAN+rVV10 relaxation, 3 runs (8 atoms): from 27 s (480 k-points, 7 steps) to 88 s (243 k-points, spin-polarised, 9 steps) on 16 vCPUs (AMD EPYC), summing to 2.7 min.", "r²SCAN+rVV10 single point with band energies (8 atoms, 200 k-points, bands at 236 k-points): 17 s on 16 vCPUs (AMD EPYC).", "Together these used 1.8 vCPU-hours."]}}